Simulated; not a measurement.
{"material": "an amorphous solid of 10.0% As, 30.0% Cu, 6.0% Se, 54.0% Te by atoms", "nominal_atomic_percent": {"As": 10.0, "Cu": 30.0, "Se": 6.0, "Te": 54.0}, "how_its_cells_were_made": "The learned potential PET-MAD-S 1.6 cooled 6 melts of about 100 atoms (starting temperature 900 to 1000 K) at 6.7 to 7.8 K/ps, under 1 GPa and with its pressure corrected to DFT's, to 45% of their starting temperature, and then to 300 K in a few ps. VASP, in r²SCAN+rVV10 without spin, then relaxed each glass's atoms and volume at 0 K. The melts were cooled under a load, which was chosen to bring six trial glasses near their measured densities. So fast a quench leaves more disorder than a real glass has, and the composition may really crystallise or unmix.", "cell": "Number 3 of 5. One cell's values scatter about the glass's.", "atoms_in_the_cell": {"As": 10, "Cu": 30, "Se": 6, "Te": 54}, "structure": {"method": "A learned potential's quench, last relaxed in r²SCAN+rVV10 by our DFT code.", "cubic_cell_side_angstrom": 13.776, "positions_angstrom": {"As": [[10.3, 10.05, 0.93], [10.98, 3.53, 10.55], [6.41, 7.53, 13.3], [9.17, 2.76, 9.04], [7.41, 13.25, 1.71], [11.26, 10.14, 7.02], [11.9, 1.22, 10.79], [8.82, 5.21, 4.2], [9.11, 10.31, 11.17], [0.84, 4.39, 10.23]], "Cu": [[8.97, 0.33, 4.49], [9.24, 2.81, 3.81], [8.16, 11.64, 4.77], [4.32, 6.65, 9.94], [4.63, 1.99, 13.73], [4.45, 11.69, 4.17], [6.42, 1.45, 12.04], [2.2, 12.1, 8.17], [7.89, 8.55, 10.03], [1.58, 0.74, 11.9], [0.75, 6.3, 5.22], [0.67, 8.65, 10.39], [7.59, 5.26, 7.52], [4.34, 10.61, 8.69], [8.81, 7.46, 7.77], [12.89, 6.99, 9.1], [2.47, 9.63, 7.28], [5.87, 3.7, 11.07], [13.33, 5.95, 1.37], [1.92, 11.15, 13.65], [9.55, 9.72, 3.35], [0.68, 12.62, 10.3], [7.19, 10.94, 7.05], [5.47, 3.57, 4.68], [1.83, 7.35, 1.65], [13.29, 4.58, 12.97], [3.1, 13.35, 0.28], [9.22, 3.31, 6.52], [1.34, 10.45, 2.29], [12.84, 13.49, 6.95]], "Se": [[4.36, 4.47, 2.86], [6.53, 11.38, 3.05], [2.65, 12.47, 11.71], [6.81, 3.17, 6.61], [0.12, 6.44, 11.28], [7.76, 4.53, 9.85]], "Te": [[11.44, 12.52, 0.52], [6.99, 1.55, 3.34], [13.09, 12.01, 4.81], [3.02, 7.21, 3.93], [12.48, 4.42, 8.54], [4.76, 5.79, 12.25], [8.02, 10.69, 13.55], [0.32, 10.55, 8.69], [6.39, 5.93, 5.08], [1.77, 5.2, 0.28], [4.46, 2.69, 9.0], [2.54, 10.01, 4.56], [12.25, 11.85, 11.55], [12.69, 5.32, 3.75], [5.98, 7.64, 2.83], [6.3, 7.34, 8.46], [12.75, 8.15, 4.56], [0.03, 9.76, 12.61], [3.6, 2.17, 5.69], [8.9, 9.4, 5.92], [5.56, 13.3, 13.49], [3.26, 13.61, 2.93], [3.31, 2.61, 11.55], [7.01, 10.91, 9.64], [8.5, 6.83, 11.77], [6.81, 3.51, 13.58], [2.8, 2.86, 1.59], [9.07, 1.68, 13.3], [10.14, 5.76, 6.44], [3.42, 9.33, 0.97], [10.94, 1.69, 5.54], [8.97, 7.33, 2.52], [8.05, 13.35, 6.8], [5.13, 9.33, 6.64], [4.29, 13.14, 8.96], [3.28, 8.92, 10.27], [13.4, 1.98, 12.81], [10.8, 8.45, 9.03], [10.71, 12.52, 8.04], [10.72, 2.65, 1.69], [13.32, 8.65, 1.83], [11.08, 5.17, 0.37], [2.79, 5.26, 8.46], [5.0, 9.67, 12.39], [13.43, 2.42, 4.07], [5.08, 13.44, 6.17], [1.18, 3.9, 6.02], [1.09, 7.42, 7.49], [10.39, 12.2, 3.47], [1.52, 13.35, 5.99], [10.86, 8.27, 12.75], [0.89, 12.89, 1.62], [8.09, 0.67, 10.3], [0.07, 0.97, 8.98]]}}, "density": {"method": "The volume that VASP's r²SCAN+rVV10 gave after the learned potential's quench.", "known_error": "It was about 4% under the measured density in 32 chalcogenide glasses and films.", "g_per_cm3": 6.36}, "thermal_conductivity": {"method": "Calculated by the harmonic theory of Allen and Feldman, in r²SCAN+rVV10 without spin, by our plane-wave PAW DFT code. That relaxed the cell's atoms again at its volume, to 0.003 eV/Å, and found its force constants by perturbation theory, at 420 eV and Γ. They were interpolated to 4×4×4 wavevectors. The long-ranged forces of the Born charges are left out in this cell, where the filled and empty levels at that k-point, which may be a defect's, lie within 0.5 eV, and the levels there are smeared by 0.05 eV. A mode's diffusivity sums its couplings to the others by the heat flux, and we gave that sum's delta function a Gaussian's standard deviation of 0.34 meV, which is four spacings of the lower half of the modes. The modes have Bose–Einstein statistics, and the structure is frozen at every temperature. Anharmonicity, the long free paths of sound waves, any electrons' heat and a film's interfaces are left out.", "known_error": "It usually reads low, and it failed its check on changes. For about 35 chalcogenide glasses and films at room temperature, it gave a median of about 0.75 of the measured value, and 0.6 to 1.15 for eight in ten. Most bulk selenides read about 0.7, as did Ge₂Sb₂Te₅, the best-measured film, while one laboratory's films and two Te-rich glasses mostly read high. It followed the changes among bulk Ge–Ga–Se glasses, but among like tellurides it did worse than assuming none. Other temperatures are unchecked, and many such glasses soften or crystallise below 600 K.", "at_300_k_w_per_m_k": 0.193, "along_x_y_and_z_at_300_k_w_per_m_k": [0.199, 0.184, 0.195], "by_temperature_w_per_m_k": {"100 K": 0.178, "150 K": 0.187, "200 K": 0.19, "250 K": 0.192, "300 K": 0.193, "400 K": 0.194, "500 K": 0.194, "600 K": 0.194}}, "notes_on_the_results": {"remarks": ["One melt gave no relaxation. The run was lost."]}, "run_times": ["r²SCAN+rVV10 relaxation, perturbation theory and Allen–Feldman sums in our DFT code (100 atoms): 3,948 s on 16 vCPUs (AMD EPYC)."]}